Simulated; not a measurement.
{"formula": "NaLi3(NO3)4", "space_group": "R32", "property": "orbital make-up of the electronic states", "method": {"name": "r²SCAN, with Löwdin's projections of the states", "program": "our DFT code", "known_error": "In our tests on 61 crystals, our DFT code and VASP agreed within 0.05 eV on a centre and 1 point on a share nine times in ten, but another choice of orbitals often changes a share by 10 to 60% of itself, and typically moves a centre by 0.1 eV, or by 0.3 for an early metal's d and 0.7 for a metal's p."}, "notes": ["Our DFT code projects the states on free atoms' orbitals, made orthogonal by Löwdin's method, and our own script averages over energy, so counts and shares are approximate.", "A shell's centre is the mean energy of the middle 80% of its filled states, over all its element's atoms, and its marks are the means around their 10% and 90% points. Its count includes its share of the bonds, so a formally empty shell has one too.", "What a shell has below the lowest energy that is counted, as in the 2s bands of N, O and F, is left out, so its count can be short.", "Energies are from the valence-band top, and states are counted down to −12 eV. A shell may have gaps between its marks, so its centre is a mean and needn't be a level. Weight in a distant band can pull a mark far out, and the centre too.", "The shares of the highest filled and the lowest empty state are means over any states that are degenerate with them. Those within 0.3 eV can differ, since a flatter band nearby can outweigh that state.", "The rest of the states lies in shells that aren't named, such as most elements' outer s, or in no orbital, as between the atoms. Most metals' empty p shells aren't projected on, so their neighbours' counts and shares take in part of that weight.", "The remaining notes are on the crystal's structure and ground state.", "The gap in r²SCAN is typically 20 to 30% too narrow, by our tests."], "structure": {"cell": {"a": 9.586, "c": 7.762}, "sites": [["Na", "3a", 0, 0, 0], ["Li", "9d", 0.5341, 0, 0], ["N", "3b", 0, 0, 0.5], ["N", "9e", 0.4621, 0, 0.5], ["O", "9e", 0.5925, 0, 0.5], ["O", "9e", 0.8696, 0, 0.5], ["O", "18f", -0.0007, 0.2034, 0.8175]], "relaxed_in": "r²SCAN", "starting_structure": "a calculated one from the Alexandria database"}, "values": {"filled_shells": {"N 2p": {"electrons_per_atom": 1.8, "centre_eV": -7.89, "lower_mark_eV": -8.5, "upper_mark_eV": -7.3}, "O 2p": {"electrons_per_atom": 4.5, "centre_eV": -3.25, "lower_mark_eV": -8.4, "upper_mark_eV": -0.6}}, "shares_within_0.3_eV_of_the_valence_band_top_percent": {"O 2p": 99}, "shares_within_0.3_eV_of_the_conduction_band_bottom_percent": {"O 2p": 53, "N 2p": 40, "the rest": 7}, "shares_of_the_highest_filled_state_percent": {"O 2p": 99}, "shares_of_the_lowest_empty_state_percent": {"O 2p": 50, "N 2p": 41, "the rest": 9}}, "ground_state": {"method": "r²SCAN", "program": "our DFT code", "energy_above_hull_meV_per_atom": 12, "magnetic_order": "none"}, "run_times": {"this_property": ["Our DFT code, r²SCAN single point with density of states (20 atoms, 5×5×5 k-mesh, 10×10×10 k-mesh for the density of states): 28 s on 16 vCPUs (Intel Xeon)."]}}